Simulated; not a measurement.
{"formula": "NpTeO6", "space_group": "R-3", "property": "Bader charges", "method": {"name": "r²SCAN, with Bader's analysis of the density", "program": "our DFT code", "known_error": "In our tests on over 100 crystals, our DFT code's and VASP's mean charges of an element differed by 0.01 e in the median, and by about 0.3 e at most, in perchlorates, where our DFT code's match a calculation with all the electrons."}, "notes": ["A Bader charge is not an oxidation state: in a salt it's usually smaller, and in an alloy it also counts how the atoms share the space.", "Our own script averages the atoms' charges, and gives any maximum of the density on a bond between two like atoms of a non-metal or metalloid to those atoms.", "The values leave out spin–orbit coupling.", "The remaining notes are on the crystal's structure and ground state.", "A partly filled 5f shell has several states in r²SCAN, and a calculation can end in one that is up to 0.1 eV per atom above the lowest, with another gap and another ranking of the magnetic orders.", "The ground state's moments on neptunium are the spins alone, without the orbital moments that spin–orbit coupling brings. The real moments on neptunium, and their order, may be quite different, or they may vanish.", "r²SCAN puts the filled 5f levels of neptunium too high and the empty ones too low, so the real gap may be much wider than r²SCAN's, as it was by 1.5 to 2 eV in our tests of three dioxides.", "With spin–orbit coupling a gap in r²SCAN is usually too narrow, so it needn't be nearer the real one than the gap without.", "r²SCAN can choose the wrong magnetic order, or give one to a crystal that really has none."], "structure": {"cell": {"a": 5.31, "c": 13.77}, "sites": [["Np", "3a", 0, 0, 0], ["Te", "3b", 0, 0, 0.5], ["O", "18f", 0.0127, 0.4071, 0.247]], "relaxed_in": "r²SCAN", "starting_structure": "a guess, made by putting other elements into another crystal's structure, and relaxing or resizing it with learned potentials"}, "values": {"mean_charges_e": {"Np": 2.96, "Te": 3.52, "O": -1.08}, "mean_basin_volumes_Å3": {"Np": 14.1, "Te": 8.4, "O": 14.9}}, "ground_state": {"method": "r²SCAN", "program": "our DFT code", "energy_above_hull_meV_per_atom": 9, "magnetic_order": "antiferromagnetic"}, "run_times": {"this_property": ["Our DFT code, r²SCAN single point with Bader charges (16 atoms, 196 k-points, spin-polarised): 12 s on 16 vCPUs (AMD EPYC)."]}}